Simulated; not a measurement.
{"formula": "AuBr", "space_group": "P4_2/ncm", "property": "phonon spectrum", "method": {"name": "harmonic phonons by finite displacements in r²SCAN+rVV10", "program": "The DFT code for the forces and phonopy 4.13 for the interpolation, with our own scripts for the force constants and sums", "known_error": "In our tests of r²SCAN on insulators without moments, the highest optical frequency at Γ, without any longitudinal shift, was typically 1.3% from the measured one (91 crystals) and the entropy at 298 K 1.2% (62), with nine in ten within about 6 and 4%, but one soft polar mode was 30% too low."}, "notes": ["The force constants are from frozen waves at 8 distinct wavevectors, on a superlattice that is at least 11 Å across.", "The LO–TO splitting is from Born charges and ε∞ found by perturbation theory with r²SCAN.", "The sums over the modes are given whether or not the crystal survives to each temperature, and leave out anharmonicity and thermal expansion.", "An instability between the calculated wavevectors could be missed, as could a weak one to a uniform strain.", "The Debye temperature is that of a Debye spectrum with the same mean frequency, and can lie far from the usual one, which rests on the sound waves.", "The dispersion's lines are in the reciprocal axes of the conventional cell, and run from Γ up to the wave that doubles the primitive cell. A point with * is interpolated, which is least sure for the lowest branches, and can make a real mode imaginary. At ζ = 0 the longitudinal modes have their shift for that direction.", "The values leave out spin–orbit coupling.", "The remaining notes are on the crystal's structure and ground state.", "In our tests on compounds of Rh, Ir, Pd, Pt or Au with oxygen or a halogen, the gap in r²SCAN+rVV10 was typically 30 to 50% narrower than HSE06's, which may itself be too wide."], "caution": "Some of these results are doubtful; see the notes after them.", "values": {"has_imaginary_modes": false, "highest_frequency_cm-1": 244, "optical_frequencies_at_gamma_cm-1": [22, 22, 28, 46, 46, 54, 54, 71, 71, 79, 83, 91, 91, 126, 126, 182, 182, 190, 198, 234, 244], "frequencies_at_zone_boundary_cm-1": {"Z": [12, 12, 15, 15, 20, 20, 46, 46, 56, 56, 70, 70, 81, 81, 91, 91, 126, 126, 182, 182, 194, 194, 242, 242], "X": [30, 30, 39, 39, 50, 50, 51, 51, 63, 63, 65, 65, 72, 72, 73, 73, 149, 149, 154, 154, 222, 222, 224, 224], "M": [31, 31, 35, 35, 37, 37, 49, 49, 67, 67, 75, 75, 84, 84, 96, 96, 141, 141, 184, 184, 191, 191, 238, 238], "A": [32, 32, 35, 35, 37, 37, 50, 50, 65, 65, 75, 75, 85, 85, 96, 96, 141, 141, 184, 184, 191, 191, 238, 238], "R": [35, 35, 35, 35, 51, 51, 51, 51, 64, 64, 64, 64, 72, 72, 72, 72, 151, 151, 151, 151, 223, 223, 223, 223]}, "dispersion_cm-1": {"(ζ, 0, 0)": {"ζ = 0": [0, 0, 0, 22, 22, 28, 46, 46, 54, 55, 71, 76, 79, 83, 91, 91, 126, 126, 182, 184, 190, 198, 234, 244], "ζ = 1/8*": [11, 12, 19, 25, 25, 27, 47, 50, 53, 54, 72, 76, 77, 80, 89, 89, 128, 129, 177, 179, 194, 203, 233, 242], "ζ = 1/4*": [21, 23, 23, 31, 38, 38, 50, 51, 52, 57, 73, 74, 74, 75, 84, 84, 133, 136, 169, 170, 202, 211, 231, 237], "ζ = 3/8*": [25, 31, 31, 40, 45, 47, 52, 54, 54, 59, 68, 70, 73, 74, 77, 77, 140, 145, 159, 162, 212, 219, 228, 230], "ζ = 1/2": [30, 30, 39, 39, 50, 50, 51, 51, 63, 63, 65, 65, 72, 72, 73, 73, 149, 149, 154, 154, 222, 222, 224, 224]}, "(ζ, ζ, 0)": {"ζ = 0": [0, 0, 0, 22, 22, 28, 46, 46, 54, 55, 71, 76, 79, 83, 91, 91, 126, 126, 182, 184, 190, 198, 234, 244], "ζ = 1/8*": [11, 16, 23, 24, 28, 36, 50, 52, 53, 53, 71, 74, 78, 80, 83, 92, 128, 133, 171, 183, 190, 209, 232, 241], "ζ = 1/4": [20, 24, 29, 31, 39, 52, 53, 55, 58, 64, 65, 68, 70, 79, 82, 94, 133, 150, 156, 187, 188, 222, 224, 239], "ζ = 3/8*": [28, 31, 34, 35, 38, 46, 46, 50, 61, 68, 68, 77, 80, 83, 88, 95, 139, 145, 169, 186, 190, 206, 234, 238], "ζ = 1/2": [31, 31, 35, 35, 37, 37, 49, 49, 67, 67, 75, 75, 84, 84, 96, 96, 141, 141, 184, 184, 191, 191, 238, 238]}, "(0, 0, ζ)": {"ζ = 0": [0, 0, 0, 22, 22, 28, 46, 46, 54, 54, 71, 71, 79, 83, 91, 91, 126, 126, 182, 182, 190, 198, 239, 244], "ζ = 1/8*": [4, 4, 6, 21, 21, 27, 46, 46, 54, 54, 71, 71, 80, 83, 91, 91, 126, 126, 182, 182, 190, 198, 240, 244], "ζ = 1/4*": [7, 7, 11, 19, 19, 26, 46, 46, 55, 55, 71, 71, 80, 82, 91, 91, 126, 126, 182, 182, 191, 197, 240, 244], "ζ = 3/8*": [10, 10, 16, 17, 17, 23, 46, 46, 56, 56, 70, 70, 80, 82, 91, 91, 126, 126, 182, 182, 192, 195, 241, 243], "ζ = 1/2": [12, 12, 15, 15, 20, 20, 46, 46, 56, 56, 70, 70, 81, 81, 91, 91, 126, 126, 182, 182, 194, 194, 242, 242]}}, "density_of_states": {"bin_width_cm-1": 20, "percent_of_modes": [2, 19, 17, 20, 8, 0, 4, 6, 5, 4, 5, 9, 0]}, "mean_frequency_cm-1": 99, "mean_frequency_by_element_cm-1": {"Au": 77, "Br": 122}, "debye_temperature_of_the_mean_frequency_K": 190, "widest_gap_cm-1": 30, "branch_groups": [{"branches": 16, "range_cm-1": [0, 96], "kinetic_energy_percent": {"Au": 64, "Br": 36}}, {"branches": 8, "range_cm-1": [126, 244], "kinetic_energy_percent": {"Br": 78, "Au": 22}}], "zero_point_energy_meV_per_atom": 18.4, "vibrational_free_energy_meV_per_atom": {"50 K": 16, "100 K": 6, "200 K": -29, "298 K": -75, "600 K": -261, "1000 K": -567}, "vibrational_entropy_J_per_K_mol_atoms": {"50 K": 12.6, "100 K": 24.9, "200 K": 40.3, "298 K": 49.8, "600 K": 67.0, "1000 K": 79.7}, "isochoric_heat_capacity_J_per_K_mol_atoms": {"50 K": 14.7, "100 K": 20.4, "200 K": 23.5, "298 K": 24.3, "600 K": 24.8, "1000 K": 24.9}, "isochoric_specific_heat_at_298_K_J_per_g_K": 0.175, "mean_on_site_force_constant_N_per_m": {"Au": 109, "Br": 92}, "rms_displacement_along_one_axis_at_298_K_Å": {"Au": 0.151, "Br": 0.165}, "rms_displacement_along_one_axis_at_0_K_Å": {"Au": 0.042, "Br": 0.052}, "rms_displacement_by_axis_at_298_K_Å": {"Au": {"c": 0.167, "perpendicular to c": 0.143}, "Br": {"c": 0.152, "perpendicular to c": 0.17}}}, "structure": {"origin_choice": 2, "cell": {"a": 4.156, "c": 12.6}, "sites": [["Au", "4c", 0, 0, 0.5], ["Br", "4e", 0.25, 0.25, 0.1584]], "relaxed_in": "r²SCAN+rVV10", "starting_structure": "a measured one from the Crystallography Open Database"}, "ground_state": {"method": "r²SCAN+rVV10", "program": "dft", "energy_above_hull_meV_per_atom": 8, "magnetic_order": "none"}, "notes_on_the_results": {"notes": ["The optical frequencies at Γ are without the shift of the longitudinal modes, which takes none above the highest.", "The zone's boundary is listed only where a wave doubles the cell. The softest mode there has 70% of its kinetic energy on Au and 30% on Br, and moves the atoms mostly perpendicular to c.", "The displacements are rough, since they rest on long waves that slide layers, chains or molecules past one another.", "The remaining notes are on the crystal's structure and ground state.", "An estimate puts this formula's other structure higher. It rests on a stored DFT result in the DFT code's r²SCAN+D4, shifted by a fit to the scale of the DFT code's r²SCAN+rVV10. Only the shift depends on a structure that a learned potential relaxed."]}, "run_times": {"this_property": ["r²SCAN+rVV10 single point (8 atoms, 128 k-points): 7 s on 4 vCPUs (AMD EPYC).", "r²SCAN+rVV10 single point, 27 runs: from 8 s (8 atoms, 128 k-points) to 41 s (32 atoms, 32 k-points) on 16 vCPUs, summing to 8.6 min.", "r²SCAN DFPT permittivity and Born charges with their ground state (8 atoms, 100 k-points, further k-points of its own for the field's response): 18 s on 16 vCPUs (AMD EPYC).", "phonopy, phonon spectrum and thermal properties from given force constants (8 atoms): 3 s on 4 vCPUs (Intel Xeon).", "phonopy, phonon density of states from given force constants (8 atoms): 3 s on 4 vCPUs (Intel Xeon).", "phonopy, phonon dispersion from given force constants (8 atoms): 2 s on 4 vCPUs (Intel Xeon).", "Together these used 2.4 vCPU-hours."]}}